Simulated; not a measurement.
{"step": "Pt(Cp)* + O* → Pt* + cyclo[CH(O)CHCHCHCH]*", "abbreviations": {"Cp": "cyclopentadienyl, C5H5"}, "face": "Pt(111)", "about": "Part of a network of reactions for the thermal atomic layer deposition of Pt on itself. The slab was cut from the crystal at rev-vdW-DF2's lattice (a = 3.954 Å), and is 6.8 Å thick, with its lowest 50% of atoms held. In rev-vdW-DF2's tests of this slab with Cl, CO and an adatom, a finer k-mesh than the energies' moved an energy of adsorption by up to 0.02 eV (1.5%), a wider cell (where the site was the same) by 0.03 eV (1.7%), and more held layers by 0.04 eV (2.7%), where the percentages are of those energies' mean size.", "method": "Plane-wave PAW DFT in our DFT code. rev-vdW-DF2 made the structures and vibrations, from starts that learned potentials proposed, and r²SCAN+rVV10, optB88-vdW and RPBE are single points on those structures. optB88-vdW is close kin to rev-vdW-DF2, so their agreement shows little, and RPBE has no dispersion, so it binds large fragments too weakly. A star marks what is adsorbed. Each fragment is alone in its cell on a clean face, where a film that grows is crowded and rough. Energies are electronic, with no zero-point energy unless they say so. The slab is Pt76, with its lowest 38 atoms held, in a cell of 1.29 nm² by 25 Å, with a dipole correction. Its k-mesh is 2×2 shifted for structures and 3×3 shifted for energies, which are extrapolated from a Gaussian smearing of 0.2 eV. Each energy had a search for lower electronic states. rev-vdW-DF2's also tested for a magnet, and the other methods have spin only where it found one. Wavenumbers are with the slab held still, so by the reduced mass the stretch of a bond to one of its atoms is too low, by up to about half where that atom is much the lighter. Reactants and products are each at their lowest found, and apart, from runs that aren't among those timed here. Atoms count as bonded within 1.22 times the sum of their covalent radii plus 0.1 Å, and hollows of different stacking aren't told apart.", "search": "The learned potential PET-MAD began 32 scans, and refined the lowest. Another learned potential climbed from 32 copies of the lowest tops. DFT tried 2 of the lowest paths, and a lower one may exist. Moves between sites and conformers are taken to be faster than the step. One calculator jumped between all these structures, which is the likely cause of any warning on its trajectory's energy.", "known_errors": ["Against 15 barriers of small molecules on Ru, Rh, Ir and NiAl, derived from measurements (three are those of functionals that match molecular beams, one of them RPBE), the mean absolute error was 0.41 eV (46% of the mean size) in rev-vdW-DF2, 0.50 (55%) in r²SCAN+rVV10, 0.35 (39%) in optB88-vdW and 0.16 (18%) in RPBE. On average rev-vdW-DF2 put the 7 from the gas 0.56 eV (77%) too low, the 5 splittings on the surface 0.29 eV (31%) too low and the 3 recombinations 0.28 eV (22%) too high. In rev-vdW-DF2, 29 differences between them of over 0.2 eV (0.87 on average) were 58% off, and 86% had the right sign. So rev-vdW-DF2 missed our pass mark (0.2 eV and 25%, with differences under 50% off and 85% right in sign). RPBE met it. Trends between faces are barely tested. No measured case had a halogen, a precursor or a large ligand, or was on Mo or a silicide.", "In all 26 whole reactions that were checked against tabulated enthalpies (of metal halides, carbonyls and RuO₄), all four methods put the way from the gaseous precursor to the film too far uphill, by a mean 1.6 to 1.9 eV a molecule (47% to 57% of the mean size). Their spread doesn't show this error, and how it's shared among the steps is unknown.", "A random 162 steps were searched again on PET-MAD alone, about three times as hard and from another seed. In rev-vdW-DF2 its top was over 0.1 eV lower (about 14% of a typical barrier) in 24, and that much higher in 11. Only 10 of the lower ones were converged saddles that lead to the products, and those were at most 0.5 eV lower.", "As a test of the program alone, VASP made r²SCAN+rVV10 single points on the same structures for 1099 steps of smaller fragments without spin. Its barriers differed from our DFT code's by a mean 0.004 eV (0.6% of their mean size), and by at most 0.03."], "outcome": "The top is a saddle that was converged on DFT's forces, with a negative curvature along its mode. DFT relaxations from its two sides gave the structures before and after it. Those could stop at 0.05 eV/Å, so either may be a shelf and no true minimum. It's the highest point of a path of several stages, not all of which DFT followed.", "top_above_the_reactants_eV": {"rev-vdW-DF2": 1.44, "r²SCAN+rVV10": 1.58, "optB88-vdW": 1.4, "RPBE": 1.87, "range": "0.47 eV, 30% of their mean size (0.18 eV without RPBE)"}, "reaction_energy_eV": {"rev-vdW-DF2": 0.24, "r²SCAN+rVV10": 0.17, "optB88-vdW": 0.3, "RPBE": 0.87, "range": "0.70 eV, 177% of their mean size (0.13 eV without RPBE)", "signs": "agree"}, "rates": {"about": "By transition-state theory, at kT/h over the highest in free energy of the top and the two sides, with no tunnelling, diffusion or count of equivalent paths. Where two fragments meet, a constant is per site, and is to be multiplied by both coverages. The adsorbate's atoms vibrate harmonically on a rigid slab, with imaginary modes and those under 50 cm⁻¹ raised to that, which understates the entropy of what is loosely bound.", "°C": [200, 300, 400], "forward": {"rev-vdW-DF2_zero_point_change_to_the_top_eV": -0.04, "rev-vdW-DF2_prefactor_over_the_top_at_300_°C_per_s": "5.8e+11", "log10_rate_constant_per_s": {"rev-vdW-DF2": [-3.2, -0.6, 1.2], "r²SCAN+rVV10": [-4.6, -1.8, 0.2], "optB88-vdW": [-2.8, -0.2, 1.6], "RPBE": [-7.7, -4.3, -1.9], "range": [4.9, 4.1, 3.5], "range_without_RPBE": [1.8, 1.6, 1.4]}}, "backward": {"rev-vdW-DF2_zero_point_change_to_the_top_eV": -0.06, "rev-vdW-DF2_prefactor_over_the_top_at_300_°C_per_s": "2.7e+13", "log10_rate_constant_per_s": {"rev-vdW-DF2": [1.2, 3.4, 5.0], "r²SCAN+rVV10": [-1.0, 1.6, 3.4], "optB88-vdW": [2.2, 4.3, 5.7], "RPBE": [3.3, 5.2, 6.5], "range": [4.3, 3.6, 3.1], "range_without_RPBE": [3.2, 2.7, 2.3]}}}, "in_rev-vdW-DF2": {"apart": {"Pt(Cp)*": "Pt to 3 Pt", "O*": "O to 3 Pt", "Pt*": "Pt to 3 Pt", "cyclo[CH(O)CHCHCHCH]*": "O to 1 Pt; C to 1 Pt (×4)"}, "along_the_path": {"before": {"eV_against_the_top_on_the_structures_mesh": -0.37, "parting_Pt1–C6_Å": 2.15, "forming_C2–O12_Å": 2.97, "bonded": "Pt to 3 Pt; C to 1 Pt; O to 3 Pt"}, "top": {"eV_against_the_top_on_the_structures_mesh": 0.0, "parting_Pt1–C6_Å": 2.13, "forming_C2–O12_Å": 2.05, "bonded": "Pt to 3 Pt; C to 1 Pt; O to 2 Pt"}, "after": {"eV_against_the_top_on_the_structures_mesh": -0.87, "parting_Pt1–C6_Å": 2.23, "forming_C2–O12_Å": 1.42, "bonded": "Pt to 3 Pt; C to 1 Pt; O to 2 Pt"}}, "at_the_top": {"bonds_to_the_slab_Å": {"Pt1–Pt(s)": [2.61, 2.62, 2.63], "C4–Pt(s)": [2.12], "O12–Pt(s)": [1.99, 2.03]}, "own_bonds_Å": {"C2–C4": 1.49, "Pt1–C6": 2.13, "C4–C6": 1.51, "Pt1–C8": 2.19, "C6–C8": 1.44, "C2–C10": 1.4, "C8–C10": 1.43}, "bader_charge_e": -0.36, "bader_charges_e": {"Pt1": 0.08, "C2": 0.07, "C4": -0.05, "C6": -0.05, "C8": -0.08, "C10": -0.01, "O12": -0.67}, "work_function_eV": {"clean": 5.95, "with_it": 4.92}, "d_band_centre_of_the_bonded_atoms_when_clean_eV": -2.18, "largest_move_of_a_slab_atom_Å": 0.23, "wavenumbers_cm-1": "239i 73 76 108 118 132 205 241 283 368 380 436 541 630 755 767 783 832 873 917 927 955 963 1023 1039 1058 1201 1237 1311 1363 1391 2920 3073 3083 3112 3131", "structure_Å": "Pt1 0.00 0.00 2.01; C2 2.39 2.12 2.93; H3 3.38 2.58 2.93; C4 1.21 2.76 2.28; H5 1.13 3.83 2.55; C6 0.04 1.97 2.81; H7 -0.96 2.40 2.81; C8 0.53 1.08 3.84; H9 -0.07 0.64 4.63; C10 1.96 1.19 3.88; H11 2.61 0.62 4.54; O12 3.12 0.85 1.49; Pt(s) -0.55 -1.65 0.04; Pt(s) -0.95 1.25 -0.08; Pt(s) 1.86 0.00 0.15; Pt(s) 1.32 2.92 0.17; Pt(s) 4.12 1.75 0.03"}}, "run_times": ["a search for a fragment's poses with the learned potential PET-MAD (87 atoms): 696 s on 16 vCPUs (Intel Xeon).", "a search for a step's saddles with the learned potential PET-MAD (88 atoms): 1,699 s on 16 vCPUs (Intel Xeon).", "rev-vdW-DF2 search for a saddle and its ends in our DFT code, with the learned potential PET-MAD choosing the steps (88 atoms): 920 s on 16 vCPUs (AMD EPYC).", "rev-vdW-DF2 relaxation of a slab in our DFT code (76 atoms): 85 s on 16 vCPUs (Intel Xeon).", "rev-vdW-DF2 single point on a slab in our DFT code, with a search for lower electronic states, 3 runs (76 to 88 atoms): 26 to 489 s each on 16 vCPUs (AMD EPYC).", "r²SCAN+rVV10 single point on a slab in our DFT code, with a search for lower electronic states, 2 runs (76 to 88 atoms): 201 to 413 s each on 16 vCPUs (AMD EPYC, Intel Xeon).", "optB88-vdW single point on a slab in our DFT code, with a search for lower electronic states, 2 runs (76 to 88 atoms): 106 to 107 s each on 16 vCPUs (AMD EPYC, Intel Xeon).", "RPBE single point on a slab in our DFT code, with a search for lower electronic states, 2 runs (76 to 88 atoms): 88 to 118 s each on 16 vCPUs (Intel Xeon).", "searches for saddles and their ends with a learned potential, and not DFT (88 atoms): 20 s on one shared H100.", "rev-vdW-DF2 force constants of an adsorbate by finite differences in our DFT code, 2 runs (88 atoms): 853 to 1,036 s each on 16 vCPUs (AMD EPYC)."]}